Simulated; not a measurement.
{"material": "amorphous Ge₇Se₆₉Te₂₄", "family": "selector and phase-change alloys", "design": {"base": "Se", "second": "Ge", "second_percent": 7, "third": "Te", "third_percent": 24, "fourth": null, "fourth_percent": 0}, "nominal_atomic_percent": {"Ge": 7.0, "Se": 69.0, "Te": 24.0}, "method": "One cell of this glass. A learned potential (a NEP) made a melt of about 100 atoms at 1400 K. The DFT code then cooled it on r²SCAN+rVV10's own forces, from 1200 to 300 K at 14 K/ps under 0.3 GPa, at Γ, with large-core PAW datasets, a cutoff of 300 eV, a smearing of 0.15 eV, steps of 10 fs and a loose convergence of the electrons. It then relaxed the atoms and the volume at 0 K, with its usual datasets. One cell's values scatter about the glass's. The load was chosen to bring six trial glasses near their measured densities when a learned potential cooled them. So fast a quench leaves more disorder than a real glass has, and the composition may really crystallise or unmix. The DFT code calculated the cells in r²SCAN+rVV10 at Γ, without spin. A cell counts as relaxed if no force is over 0.15 eV/Å. A learned potential proposes how the ions follow a strain or a field, and directions in which it slides are pinned. That can leave one cell's modulus a fifth too high. The moduli are Voigt's averages, an upper bound. Neighbours are counted within 0.4 Å of the sum of their covalent radii but not across four-membered rings, and their means are over the atoms. The mean bond length averages each kind of bond's median. The formation energy is from the elements' crystals, in the same build and at the same cutoff but on their own k-meshes, with no correction. The electrons' responses are plain r²SCAN's. ε∞ and the Born charges are by perturbation theory, on a shifted 2×2×2 mesh. The spectrum is the DFT code's, of independent electrons on a 2×2×2 mesh, with the empty bands raised by HSE06's shift. Tauc's line is fitted where α is 100,000 to 400,000 per cm. The index is at 1550 nm, from that spectrum alone. The index leaves out the defects' absorption, below the Tauc gap or under 0.25 eV in r²SCAN. From that cut up to the foot of the range of Tauc's fit, or to 0.2 eV above the cut if that is higher, ε₂ is capped by a curve of Tauc's form, (1 − cut/E)², which is scaled to meet the spectrum there, so that ε₂ falls to zero with no step. That shape is a choice. The cut, and the share of ε₂ that the cap keeps, are the whole glass's. A nearly gapless cell's index can be a fifth from the others'. In plain r²SCAN this cell's gap is 1.05 eV at Γ, but 0.95 eV on the spectrum's mesh, so a gap at Γ overstates its band gap.", "check_against_measurements": "None of these values has been checked against measurements.", "atoms_in_the_cell": {"Ge": 7, "Se": 69, "Te": 24}, "density_g_per_cm3": 4.732, "youngs_modulus_gpa": null, "mean_coordination": 2.2, "mean_bond_length_angstrom": 2.479, "formation_energy_ev_per_atom": 0.026, "static_dielectric_constant": 14.307, "refractive_index": 3.067, "tauc_gap_ev": null, "bulk_modulus_gpa": null, "shear_modulus_gpa": null, "electronic_dielectric_constant": 9.382, "hse06_gap_between_levels_at_gamma_ev": 1.47, "failures": [], "structure_relaxed_by_dft": {"cubic_cell_side_angstrom": 14.683, "positions_angstrom": {"Ge": [[10.593, 6.609, 2.303], [2.31, 2.207, 1.915], [2.032, 2.875, 4.965], [9.633, 9.486, 0.519], [0.351, 10.401, 12.058], [6.528, 13.708, 12.414], [4.276, 14.607, 9.884]], "Se": [[13.857, 6.906, 8.045], [0.874, 13.898, 5.839], [12.205, 9.801, 7.808], [5.329, 8.359, 8.213], [3.316, 2.051, 10.338], [1.795, 5.109, 5.802], [9.894, 0.648, 10.662], [5.193, 13.034, 1.355], [6.479, 13.106, 3.316], [8.975, 5.471, 11.147], [4.932, 10.421, 5.668], [11.186, 12.643, 3.164], [9.177, 14.663, 6.529], [0.91, 6.752, 12.776], [7.601, 5.292, 3.675], [12.377, 2.573, 7.797], [12.535, 1.36, 5.682], [5.561, 4.832, 12.977], [0.381, 0.669, 12.089], [7.697, 12.838, 6.843], [5.892, 4.903, 0.831], [3.965, 2.456, 3.622], [13.196, 13.914, 6.246], [11.35, 11.104, 0.195], [11.787, 14.241, 9.733], [13.436, 1.219, 9.321], [4.823, 12.043, 12.462], [9.416, 8.653, 2.73], [0.392, 2.213, 3.378], [14.26, 11.906, 10.391], [11.435, 3.498, 11.148], [4.187, 7.131, 3.606], [9.804, 5.783, 0.234], [6.636, 14.39, 10.099], [4.657, 8.127, 14.173], [3.145, 13.558, 11.75], [1.603, 13.257, 8.058], [1.817, 1.753, 7.04], [6.201, 2.499, 6.748], [1.311, 8.537, 1.561], [10.111, 4.97, 3.943], [13.043, 0.321, 0.911], [2.367, 3.79, 0.216], [2.384, 9.437, 11.268], [1.852, 5.045, 11.598], [10.491, 11.384, 7.858], [11.688, 2.9, 13.407], [0.456, 11.842, 13.937], [6.579, 8.125, 0.83], [14.154, 10.256, 4.407], [11.544, 1.669, 2.2], [2.928, 13.217, 2.109], [3.942, 13.375, 7.86], [12.818, 5.358, 10.776], [2.205, 0.181, 0.639], [13.937, 5.66, 14.259], [7.605, 3.395, 1.006], [11.579, 10.492, 12.587], [13.265, 8.818, 12.423], [12.758, 7.528, 2.331], [10.274, 7.732, 13.682], [6.456, 1.298, 1.138], [7.417, 10.306, 0.153], [8.532, 12.845, 13.203], [14.033, 10.839, 6.661], [13.396, 13.366, 2.51], [1.413, 7.672, 7.746], [8.767, 5.471, 7.271], [0.191, 4.528, 9.901]], "Te": [[14.567, 3.189, 13.883], [5.53, 1.261, 13.414], [4.371, 5.8, 5.792], [7.986, 1.693, 5.112], [13.609, 13.432, 12.454], [12.352, 7.215, 6.034], [8.91, 10.896, 5.734], [10.006, 0.443, 13.199], [4.946, 6.915, 10.291], [7.471, 3.417, 12.234], [14.101, 5.356, 2.46], [8.686, 9.226, 9.886], [7.353, 6.859, 5.645], [1.67, 9.977, 8.851], [3.17, 9.912, 0.595], [2.513, 10.781, 4.847], [6.333, 10.45, 9.303], [7.362, 7.407, 11.656], [1.791, 8.19, 4.1], [9.742, 14.577, 2.229], [7.367, 3.846, 8.607], [12.935, 4.709, 4.986], [2.991, 3.698, 8.326], [6.493, 10.574, 3.672]]}}, "notes_on_the_results": {"why_null": "Values of tauc_gap_ev that aren't known to be sound are left out. Values of youngs_modulus_gpa, bulk_modulus_gpa and shear_modulus_gpa that aren't known to be sound are left out."}, "run_times": ["melt and quench on a learned NEP in LAMMPS, and an anneal on PET-MAD-S 1.6, of which only 4 hot melts are used here, 6 runs (100 atoms): 1,027 to 1,449 s each on 4 vCPUs (AMD EPYC).", "r²SCAN+rVV10 dynamics in the DFT code, for one of a quench's four stages, 16 runs (100 atoms): 189 to 417 s each on one H100.", "r²SCAN+rVV10 relaxation, 4 runs (100 atoms): 121 to 353 s each on 8 vCPUs (AMD EPYC).", "r²SCAN optical spectrum and HSE06 levels in the DFT code, 4 runs (100 atoms): 123 to 143 s each on 16 vCPUs (AMD EPYC).", "r²SCAN+rVV10 elastic constants in the DFT code, with the ions' moves proposed by the learned potential PET-MAD-S 1.6, 4 runs (100 atoms): 230 to 598 s each on 16 vCPUs (AMD EPYC, Intel Xeon).", "r²SCAN response to a field in the DFT code, 4 runs (100 atoms): 23 to 25 s each on one H100.", "r²SCAN+rVV10 force constants in the DFT code, along moves proposed by the learned potential PET-MAD-S 1.6, 4 runs (100 atoms): 144 to 222 s each on 16 vCPUs (AMD EPYC, Intel Xeon)."]}